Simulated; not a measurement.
{"formula": "Sr2GeTe4", "space_group": "Ama2", "property": "relaxed structure and formation energy", "method": {"name": "r²SCAN+rVV10", "program": "dft"}, "notes": ["A learned potential took the relaxation's first steps, and DFT finished it. No distortion of lower symmetry was looked for, except any that an order of spins or orbitals brings, so the crystal may be unstable against one.", "The values with spin–orbit coupling rest on a further run, with no atom moved. All the others leave it out.", "The hull is built from a list of measured and predicted phases of these elements, in the same method. Most of those were relaxed by a learned potential and then loosely by DFT, which in a few left the potential's cell as it was.", "A label such as Sr1 counts that element's sites, in the structure's order.", "The formation energy is relative to fcc Sr (ferromagnetic in r²SCAN+rVV10, unlike the real metal; the moments lower that metal by about 8 meV per Sr atom), diamond Ge and trigonal Te.", "Without spin–orbit coupling, a narrow gap in r²SCAN+rVV10 of a compound of Sb, Te, Hg or Tl can be too wide as well as too narrow.", "With spin–orbit coupling a gap in r²SCAN+rVV10 is usually too narrow, so it needn't be nearer the real one than the gap without."], "caution": "Some of these results are doubtful; see the notes after them.", "structure": {"cell": {"a": 11.079, "b": 11.222, "c": 7.955}, "sites": [["Sr", "4a", 0, 0, 0], ["Sr", "4b", 0.25, 0.2017, 0.4401], ["Ge", "4b", 0.25, 0.278, 0.9647], ["Te", "4b", 0.25, 0.0746, 0.8054], ["Te", "4b", 0.25, 0.4381, 0.729], ["Te", "8c", 0.0548, 0.287, 0.1448]], "relaxed_in": "r²SCAN+rVV10", "before_relaxation": {"source": "a guess, made by putting other elements into another crystal's structure, and relaxing or resizing it with learned potentials", "space_group": "Ama2", "cell": {"a": 11.171, "b": 11.367, "c": 7.986}, "sites": [["Sr", "4a", 0, 0, 0], ["Sr", "4b", 0.25, 0.1972, 0.4454], ["Ge", "4b", 0.25, 0.2757, 0.9661], ["Te", "4b", 0.25, 0.0736, 0.8084], ["Te", "4b", 0.25, 0.434, 0.7302], ["Te", "8c", 0.0578, 0.2807, 0.1491]]}}, "values": {"formation_energy_eV_per_atom": -1.151, "energy_above_hull_meV_per_atom": 34, "cohesive_energy_eV_per_atom": 3.72, "band_gap_eV": 0.78, "gap_is_direct": true, "least_direct_gap_eV": 0.78, "density_g_per_cm3": 5.09, "volume_Å3_per_atom": 35.32, "magnetic_order": "none", "formation_energy_with_spin_orbit_eV_per_atom": -1.146, "band_gap_with_spin_orbit_eV": 0.64, "least_direct_gap_with_spin_orbit_eV": 0.76, "dimensions_of_bonding": 3, "is_polar": true, "nearest_neighbours_Å": {"Ge–Te": 2.6, "Sr–Te": 3.24}, "neighbours": {"Sr1": "8 Te at 3.28 to 3.75 Å [SrTe₈ triangular dodecahedron]", "Sr2": "7 Te at 3.24 to 3.75 Å [1 more Te at 4.32 Å]", "Ge": "4 Te (3 at 2.60 and 1 at 2.61 Å) [GeTe₄ tetrahedron, angles 105 to 113°]", "Te1": "1 Ge at 2.61 Å and 3 Sr (1 at 3.24 and 2 at 3.28 Å)", "Te2": "1 Ge at 2.60 Å and 4 Sr (2 at 3.39, 1 at 3.40 and 1 at 3.51 Å)", "Te3": "1 Ge at 2.60 Å and 4 Sr (1 at 3.33, 1 at 3.47 and 2 at 3.75 Å)"}, "shortest_distances_of_other_pairs_Å": {"Sr–Ge": 3.88}, "lowest_mixture_of_other_formulas": [{"formula": "SrTe", "space_group": "Fm-3m", "share_of_atoms": 0.571, "formation_energy_eV_per_atom": -2.04, "structure_is_from": "the Materials Project"}, {"formula": "GeTe", "space_group": "R-3m", "share_of_atoms": 0.286, "formation_energy_eV_per_atom": -0.069, "structure_is_from": "Alexandria"}, {"formula": "Te", "share_of_atoms": 0.143}], "energy_above_that_mixture_meV_per_atom": 34}, "notes_on_the_results": {"notes": ["Through its 8 Te, Sr1 shares faces with 2 Sr, edges with 6 Sr and 2 Ge, and corners with 4 Sr and 4 Ge. Through its 7 Te, Sr2 shares faces with 2 Sr, edges with 4 Sr and 2 Ge, and corners with 6 Sr and 3 Ge. Through its 4 Te, Ge shares edges with 4 Sr, and corners with 7 Sr.", "Learned potentials relaxed some other structures of this formula and put them higher, and DFT didn't calculate them, so one may still be lower. The nearest is in space group P2_1/m, and is estimated to lie about 35 meV per atom higher.", "The relaxed crystal is itself among the listed phases, one built by analogy with a form of Sr₂GeSe₄.", "No moments survive from a start with parallel spins.", "The band gap is direct, at the zone-boundary point k = (0, 1, 0). Here k is in the reciprocal axes of the conventional cell."], "on_the_method": {"known_error": "On compounds with a large volume per atom in our tests, it missed measured formation enthalpies by 0.06 eV per atom and volumes by 1.7% on average. Its competing phases and elements may have used any of our builds. Put on one zero, their energies agreed within 0.13 meV per atom in nine of ten, but about one magnetic run in fifty ended in another state."}}, "run_times": {"relaxation_and_ground_state": ["The learned potential PET-MAD, first guess at the structure, which DFT may not use (14 atoms): 12 s on 4 vCPUs (AMD EPYC).", "r²SCAN+rVV10 single point, 2 runs (14 atoms): 14 s (32 k-points) and 23 s (18 k-points, spin-polarised) on 4 vCPUs (AMD EPYC).", "r²SCAN+rVV10 relaxation, 2 runs (14 atoms): 16 s (18 k-points, 6 steps) and 16 s (96 k-points, 2 steps) on 16 vCPUs (AMD EPYC).", "r²SCAN+rVV10 single point with band energies (14 atoms, 48 k-points, bands at 63 k-points): 21 s on 16 vCPUs (AMD EPYC).", "r²SCAN+rVV10 single point with band energies (14 atoms, 48 k-points, bands at 8 k-points): 23 s on 4 vCPUs (AMD EPYC).", "r²SCAN+rVV10+SOC single point with band energies, 2 runs (14 atoms, 32 k-points): 31 s (with a search for the band edges over many further k-points) and 37 s (bands at 11 k-points) on 16 vCPUs (AMD EPYC).", "Together these used 37 vCPU-minutes."]}}